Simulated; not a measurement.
{"formula": "YAl2", "space_group": "Fd-3m", "property": "the elastic constants, and the bulk, shear and Young's moduli", "method": {"name": "small strains, starting from the crystal as relaxed in r²SCAN+D3", "program": "our DFT code", "run_in": "r²SCAN+D3", "as_run": ["Our DFT code strained the relaxed crystal, in r²SCAN+D3."], "in_general": "The cell is strained slightly along each independent direction, its atoms are relaxed, and the elastic constants are read from the stresses, in the ground state's own method and magnetic order. The moduli are Hill's means for a dense polycrystal at 0 K. They say how a perfect crystal gives at first, and nothing of when it yields or breaks. Our DFT code, VASP or ABINIT gives the forces and stresses, and our own scripts fit the constants to them. Outside our DFT code they also relax the atoms, and they correct VASP's stress for its cutoff."}, "notes": ["Our DFT code strained the relaxed crystal, in r²SCAN+D3."], "values": {"bulk_modulus_in_GPa": 88, "shear_modulus_in_GPa": 71, "Young's_modulus_in_GPa": 169}, "structure": {"origin_choice": 2, "cell": {"a": 7.813}, "sites": [["Y", "8a", 0.125, 0.125, 0.125], ["Al", "16d", 0.5, 0.5, 0.5]], "relaxed_in": "r²SCAN+D3", "starting_structure": "a calculated one from the Materials Project"}, "notes_on_the_results": {"notes": ["Elastic constants in GPa (atoms relaxed under strains of about 2%): C₁₁ = 196, C₁₂ = 34.2, C₄₄ = 65.7.", "A polycrystal, by Hill's mean: bulk modulus 88.2 GPa, shear modulus 71.5 GPa, Young's modulus 169 GPa, Poisson's ratio 0.18."]}, "run_times": {"this_calculation": ["Our DFT code, r²SCAN+D3 relaxation in a fixed cell for the elastic constants, 2 runs (6 atoms, 12×12×12 k-mesh, 3 steps): 31 to 35 s each on 16 vCPUs (Intel Xeon)."]}}